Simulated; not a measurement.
{"formula": "Ba2PrRuO6", "space_group": "C2/m", "property": "magnetic ground state among collinear orders", "method": {"name": "r²SCAN", "program": "our DFT code", "known_error": "On insulators without a U in our tests, it told rightly whether a magnet has a net moment or is an antiferromagnet in 124 of 135, missed measured ordered moments by 0.4 μB on average, and gave an order to 9 of 22 that really have none. Its competing phases and elements may have used any of our builds. Put on one zero, their energies agreed within 0.13 meV per atom in nine of ten, but about one magnetic run in fifty ended in another state."}, "notes": ["The moments are spins alone, and a site's is that within a sphere whose radius is about 0.4 of its atom's shortest bond. That holds only a third to three quarters of a 4d or 5d ion's spin.", "A label such as O2 counts that element's sites, in the structure's order.", "Pr is calculated as trivalent, with its 4f electrons held in the core, so their moment and levels are left out. Its PAW file is pslibrary's, regenerated with an added f projector that was set by agreement with VASP.", "Pr's filled 4f level can really lie above the anions' bands, and narrow the gap greatly."], "caution": "Some of these results are doubtful; see the notes after them.", "structure": {"cell": {"a": 10.426, "b": 6.018, "c": 6.074, "beta": 125.27}, "sites": [["Ba", "4i", 0.2482, 0, 0.7453], ["Pr", "2a", 0, 0, 0], ["Ru", "2d", 0, 0.5, 0.5], ["O", "4i", 0.273, 0, 0.2243], ["O", "8j", 0.0258, 0.2707, 0.2998]], "relaxed_in": "r²SCAN", "starting_structure": "a calculated one from the Materials Project"}, "values": {"magnetic_order_without_4f_moments": "antiferromagnetic", "kind_of_order_is_decided_in_this_method": true, "net_moment_without_4f_moments_μB_per_formula_unit": 0.0, "site_moments_without_4f_moments_μB": {"Ru": [1.6, -1.6], "O2": [0.1, -0.1], "O1": [0.1, -0.1]}, "list_of_orders": [{"order": "spins opposed in 2/3 of the Ru–Ru pairs at 6.02 Å, half at 6.05 Å and all at 6.08 Å", "energy_meV_per_magnetic_atom": -37}, {"order": "the ground state's order (spins opposed in 2/3 of the Ru–Ru pairs at 6.02 Å, all at 6.05 Å and none at 6.08 Å)", "energy_meV_per_magnetic_atom": -36}, {"order": "spins opposed in 2/3 of the Ru–Ru pairs at 6.02 Å, half at 6.05 Å and none at 6.08 Å", "energy_meV_per_magnetic_atom": -30}, {"order": "spins opposed in 2/3 of the Ru–Ru pairs at 6.02 Å, none at 6.05 Å and all at 6.08 Å", "energy_meV_per_magnetic_atom": -29}, {"order": "parallel spins", "energy_meV_per_magnetic_atom": 0}]}, "ground_state": {"method": "r²SCAN", "program": "our DFT code", "energy_above_hull_meV_per_atom": 0}, "notes_on_the_results": {"notes": ["By their coarse meshes of k-points, the list's energies can be several meV off.", "The crystal's relaxation began in space group P2_1/c with 20 atoms in the primitive cell, and ended within 0.03 Å of the higher symmetry of space group C2/m.", "Spins are opposed in 2/3 of the Ru–Ru pairs at 6.02 Å and in all at 6.05 Å. The spins form alternating (100) layers, 4.3 Å apart. With its spins parallel, the net moment is 3.00 μB per formula unit, which counts the spin outside the spheres too.", "No state is clearly lower than this one, of those found from nine collinear starts. The list's distances and energies, per Ru, are from rougher runs with fewer k-points, on the structure relaxed from parallel spins. With the two compared states relaxed and with the full k-points, this state lies 37 meV per Ru below parallel spins. The list leaves out further states, from −28 up.", "Without a U, the gap in r²SCAN of a compound with moments on an open d shell can be several times too narrow.", "The ground state leaves out spin–orbit coupling, which is strong on Ru, and can change or remove the moments, and with them the order and any gap."]}}